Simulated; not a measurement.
{"formula": "CePdCd", "space_group": "P-62m", "property": "orbital make-up of the electronic states", "method": {"name": "r²SCAN, with Löwdin's projections of the states", "program": "our DFT code", "known_error": "In our tests on 61 crystals, our DFT code and VASP agreed within 0.05 eV on a centre and 1 point on a share nine times in ten, but another choice of orbitals often changes a share by 10 to 60% of itself, and typically moves a centre by 0.1 eV, or by 0.3 for an early metal's d and 0.7 for a metal's p."}, "notes": ["Our DFT code projects the states on free atoms' orbitals, made orthogonal by Löwdin's method, and our own script averages over energy, so counts and shares are approximate.", "A shell's centre is the mean energy of the middle 80% of its filled states, over all its element's atoms, and its marks are the means around their 10% and 90% points. Its count includes its share of the bonds, so a formally empty shell has one too.", "In our tests against measurement (in arXiv:1505.05245 and arXiv:2007.11150), r²SCAN put the d states of Zn and Cd 1.6 to 3.2 eV too high.", "Energies are from the Fermi level, and states are counted down to −12 eV, or −17 for Ce 5d and Cd 4d. A shell may have gaps between its marks, so its centre is a mean and needn't be a level. Weight in a distant band can pull a mark far out, and the centre too.", "Densities of states are of both spins, and are converged to about 5%, except beside narrow peaks and in dips. Those at the Fermi level are averaged over about 0.1 eV, so beside a steep edge they take in its tail.", "The rest of the states lies in shells that aren't named, such as most elements' outer s, or in no orbital, as between the atoms. Most metals' empty p shells aren't projected on, so their neighbours' counts and shares take in part of that weight.", "The d shell of Ce is wide enough to take in part of the neighbours' states, so its weight in the filled states and at the Fermi level can be too high.", "These states are calculated without spin–orbit coupling, which would split Ce 4f.", "The remaining notes are on the crystal's structure and ground state.", "r²SCAN leaves the 4f electron of trivalent Ce at the Fermi level, which can make an insulator a metal. A partly filled 4f shell has several states in r²SCAN, and a calculation can end in one that is up to 0.1 eV per atom above the lowest.", "r²SCAN can give a metal moments that are too large, or that the real one lacks, and can choose the wrong order."], "caution": "The crystal's structure or ground state is in some doubt; see the notes after the results.", "structure": {"cell": {"a": 7.72, "c": 4.055}, "sites": [["Ce", "3f", 0.4099, 0, 0], ["Pd", "1a", 0, 0, 0], ["Pd", "2d", "1/3", "2/3", 0.5], ["Cd", "3g", 0.7522, 0, 0.5]], "relaxed_in": "r²SCAN", "starting_structure": "a calculated one from the Materials Project"}, "values": {"filled_shells": {"Ce 5d": {"electrons_per_atom": 2.3, "centre_eV": -2.1, "lower_mark_eV": -4.7, "upper_mark_eV": -0.2}, "Ce 4f": {"electrons_per_atom": 1.2, "centre_eV": -0.31, "lower_mark_eV": -1.5, "upper_mark_eV": -0.1}, "Pd 4d": {"electrons_per_atom": 9.3, "centre_eV": -3.24, "lower_mark_eV": -4.0, "upper_mark_eV": -2.5}, "Cd 4d": {"electrons_per_atom": 9.9, "centre_eV": -8.99, "lower_mark_eV": -9.2, "upper_mark_eV": -8.8}}, "states_at_the_fermi_level_per_eV_per_atom": 0.88, "mean_states_per_eV_per_atom_in_ranges_from_the_fermi_level": {"−1.5 to 0 eV": 0.69, "−0.3 to 0 eV": 1.34, "0 to 0.3 eV": 0.84, "0 to 1.5 eV": 1.71}, "shares_at_the_fermi_level_percent": {"Ce 5d": 42, "Ce 4f": 27, "Pd 4d": 4, "the rest": 26}, "states_at_the_fermi_level_per_eV_per_atom_of_its_element": {"Ce 5d": 1.13, "Ce 4f": 0.72, "Pd 4d": 0.11, "Cd 4d": 0.009}}, "ground_state": {"method": "r²SCAN", "program": "our DFT code", "energy_above_hull_meV_per_atom": 0, "magnetic_order": "ferromagnetic", "kind_of_order_is_decided_in_this_method": false}, "notes_on_the_results": {"notes": ["Within 1.5 eV of the Fermi level the density of states, per eV and atom and averaged over about 0.1 eV, is highest (5.83) at the upper end of that range. Within 1.5 eV of the Fermi level it is lowest (0.29) at −0.85 eV.", "The remaining notes are on the crystal's structure and ground state.", "The magnetic order is undecided, since the lowest states are too close to rank with confidence."]}, "run_times": {"this_property": ["Our DFT code, r²SCAN single point with density of states, with its SCF unconverged, 2 runs (18 atoms, 720-point k-mesh for the density of states, spin-polarised): 12 min (135 k-points) and 28 min (364 k-points) on 16 vCPUs (AMD EPYC).", "Our DFT code, r²SCAN single point with density of states, 2 runs (18 atoms, 720-point k-mesh for the density of states, spin-polarised): 28 min (135 k-points) and 81 min (364 k-points) on 32 vCPUs.", "Together these used 69 vCPU-hours."]}}